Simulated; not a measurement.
{"formula": "EuCd2Sb2", "space_group": "P-3m1", "property": "magnetic ground state among collinear orders", "method": {"name": "r²SCAN+rVV10", "program": "dft", "known_error": "On compounds whose moments are Eu's in our tests, it told rightly whether a magnet has a net moment or is an antiferromagnet in 40 of 65, gave a net moment to 25 of the 51 antiferromagnets, and gave moments to all 6 that have no magnetic order. Its competing phases and elements may have used one too. Put on one zero, their energies agreed within 0.13 meV per atom in nine of ten, but about one magnetic run in fifty ended in another state."}, "notes": ["The moments are spins alone, and a site's is that within a sphere whose radius is about 0.4 of its atom's shortest bond.", "The values with spin–orbit coupling rest on a further run, with no atom moved and the spins started along c. All the others leave it out.", "The polarisation is averaged over about 0.1 eV.", "r²SCAN can make the volume of a compound of divalent Eu 5% too small."], "caution": "Some of these results are doubtful; see the notes after them.", "values": {"magnetic_order": "ferromagnetic", "kind_of_order_is_decided_in_this_method": false, "net_moment_μB_per_formula_unit": 6.98, "magnetisation_T": 0.56, "site_moments_μB": {"Eu": 6.9}, "spin_polarisation_at_fermi_level_percent": 70, "with_spin_orbit": {"sizes_of_spin_moments_μB": {"Eu": 6.86}, "net_spin_moment_μB_per_formula_unit": 6.94}, "without_it_on_the_same_k_points": {"sizes_of_spin_moments_μB": {"Eu": 6.9}, "net_spin_moment_μB_per_formula_unit": 6.97}, "list_of_orders": [{"order": "parallel spins", "energy_meV_per_magnetic_atom": 0}, {"order": "spins opposed in none of the Eu–Eu pairs at 4.71 Å and all at 7.61 Å", "energy_meV_per_magnetic_atom": 1.9}, {"order": "spins opposed in 2/3 of the Eu–Eu pairs at 4.71 Å and none at 7.61 Å", "energy_meV_per_magnetic_atom": 7.8}, {"order": "spins opposed in 2/3 of the Eu–Eu pairs at 4.71 Å and all at 7.61 Å", "energy_meV_per_magnetic_atom": 8.1}]}, "measured": ["The measured magnetic order is antiferromagnetic, in an A-type pattern, at about 5 K, by resonant x-ray scattering, on a single crystal (Soh et al., arXiv:1806.00559, 2018).", "A real order can be non-collinear, or repeat over a longer distance than any of the few arrangements that are calculated.", "Measured: saturation moment per atom 1.4 μB (trigonal, single crystal, in a saturating field, 2 K, isothermal magnetisation).", "Measured: saturation moment per atom 1.39 μB (trigonal layered, CaAl2Si2 type, single crystal, 1.8 K, SQUID magnetization)."], "structure": {"cell": {"a": 4.712, "c": 7.613}, "sites": [["Eu", "1a", 0, 0, 0], ["Cd", "2d", "1/3", "2/3", 0.3659], ["Sb", "2d", "1/3", "2/3", 0.756]], "relaxed_in": "r²SCAN+rVV10", "starting_structure": "a calculated one from the Materials Project"}, "ground_state": {"method": "r²SCAN+rVV10", "program": "dft", "energy_above_hull_meV_per_atom": 0}, "notes_on_the_results": {"notes": ["By their coarse meshes of k-points, the list's energies can be several meV off.", "The magnetic order is undecided, since the lowest states are too close to rank with confidence. One of them has opposed spins and no net moment, and the values are for another.", "This is the lowest state found from four collinear starts. The list's distances and energies, per Eu, are from rougher runs with fewer k-points, on the structure relaxed from parallel spins. With the full k-points, and relaxed only where that promised a gain, the best other state lies 2.1 meV per Eu higher.", "It isn't a half-metal: the minority spin has a gap of 0.44 eV, but the Fermi level lies 0.14 eV above it. r²SCAN puts europium's filled 4f states too high, which often closes a gap, and then makes its magnetic order and spin polarisation unreliable. In that functional the crystal's electrons nearly fill whole bands, so the real one may well be a semiconductor.", "Spin–orbit coupling takes the ground state's density of states at the Fermi level from 0.07 to 0.10 per eV per atom.", "r²SCAN+rVV10 can choose the wrong magnetic order in a metal."]}}